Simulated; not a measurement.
{"formula": "Na2CaUO4", "space_group": "P2/m", "property": "relaxed structure and formation energy", "method": {"name": "r²SCAN+U (U = 1 eV on uranium)", "program": "dft", "known_error": "On oxides and halides of Ce and uranium in our tests, it missed measured formation enthalpies by 0.04 eV per atom on average."}, "notes": ["A learned potential took the relaxation's first steps, and DFT finished it. No distortion of lower symmetry was looked for, except any that an order of spins or orbitals brings, so the crystal may be unstable against one.", "The values with spin–orbit coupling rest on a further run, with no atom moved and the spins started along c. All the others leave it out.", "The hull is built from a list of measured and predicted phases of these elements, in the same method. Most of those were relaxed by a learned potential and then loosely by DFT, which in a few left the potential's cell as it was.", "The energies of the metals with a U, and of O₂, F₂ and Cl₂, each have a shift that is fitted to measured formation enthalpies.", "A label such as Na1 counts that element's sites, in the structure's order.", "The formation energy is relative to bcc Na, fcc Ca, uranium's fitted energy and O₂'s fitted energy.", "Our list of phases has no other structure of this formula, so none was compared.", "The moments on uranium are the spins alone, without the orbital moment, which opposes the spin and is usually as large or larger. The real moments on uranium, and their order, may be quite different, or they may vanish.", "Uranium has no stable isotope, so this crystal is radioactive.", "The formation energy isn't corrected for spin–orbit coupling.", "In our tests on UO₂, CeO₂ and CeF₃, the gap in r²SCAN+U was about 1 to 3 eV too narrow (against the measured gaps in Chen and Kaltsoyannis, J. Phys. Chem. C 126, 11426, 2022; Lukens et al., Chemical Science, 2023; and Itoh et al., Journal of Luminescence, 2009).", "With spin–orbit coupling a gap in r²SCAN+U is usually too narrow, so it needn't be nearer the real one than the gap without.", "r²SCAN+U can choose the wrong magnetic order, or give one to a crystal that really has none."], "caution": "Some of these results are doubtful; see the notes after them.", "values": {"formation_energy_eV_per_atom": -2.829, "energy_above_hull_meV_per_atom": 29, "band_gap_eV": 1.68, "gap_is_direct": false, "least_direct_gap_eV": 1.76, "density_g_per_cm3": 5.63, "volume_Å3_per_atom": 14.3, "magnetic_order": "ferromagnetic", "kind_of_order_is_decided_in_this_method": false, "net_moment_μB_per_formula_unit": 2.0, "band_gap_with_spin_orbit_eV": 1.4, "dimensions_of_bonding": 3, "is_polar": false, "nearest_neighbours_Å": {"U–O": 2.18, "Ca–O": 2.36, "Na–O": 2.43}, "neighbours": {"Na1": "6 O (4 at 2.56 and 2 at 2.61 Å) [NaO₆ octahedron, angles 86 to 94°]", "Na2": "6 O (2 at 2.43 and 4 at 2.53 Å) [NaO₆ octahedron, angles 83 to 97°]", "Ca": "6 O (2 at 2.36 and 4 at 2.39 Å) [CaO₆ octahedron, angles 81 to 99°]", "U": "6 O (2 at 2.18 and 4 at 2.34 Å) [UO₆ octahedron, angles 83 to 97°]", "O1": "1 U at 2.18 Å, 2 Ca at 2.39 Å and 3 Na (2 at 2.53 and 1 at 2.61 Å)", "O2": "2 U at 2.34 Å, 1 Ca at 2.36 Å and 3 Na (1 at 2.43 and 2 at 2.56 Å)"}, "shortest_distances_of_other_pairs_Å": {"Na–Ca": 3.39, "Na–U": 3.39, "Na–Na": 3.45, "Ca–U": 3.45, "Ca–Ca": 3.51, "U–U": 3.51}, "lowest_mixture_of_other_formulas": [{"formula": "Na3Ca2UO6", "space_group": "C2/m", "share_of_atoms": 0.75, "formation_energy_eV_per_atom": -2.886, "structure_is_from": "Alexandria"}, {"formula": "UO2", "space_group": "Cmce", "share_of_atoms": 0.188, "formation_energy_eV_per_atom": -3.696, "structure_is_from": "our own calculations"}, {"formula": "Na", "share_of_atoms": 0.062}], "energy_above_that_mixture_meV_per_atom": 29}, "structure": {"cell": {"a": 5.814, "b": 3.505, "c": 5.933, "beta": 108.96}, "sites": [["Na", "1a", 0, 0, 0], ["Na", "1f", 0, 0.5, 0.5], ["Ca", "1e", 0.5, 0.5, 0], ["U", "1g", 0.5, 0, 0.5], ["O", "2m", 0.2888, 0, 0.743], ["O", "2n", 0.2783, 0.5, 0.2696]], "relaxed_in": "r²SCAN+U (U = 1 eV on uranium)", "before_relaxation": {"source": "a calculated one from the Alexandria database", "space_group": "P2/m", "cell": {"a": 5.93, "b": 3.473, "c": 5.976, "beta": 109.22}, "sites": [["Na", "1a", 0, 0, 0], ["Na", "1f", 0, 0.5, 0.5], ["Ca", "1e", 0.5, 0.5, 0], ["U", "1g", 0.5, 0, 0.5], ["O", "2m", 0.2912, 0, 0.7389], ["O", "2n", 0.2801, 0.5, 0.2706]]}}, "notes_on_the_results": {"notes": ["Through its 6 O, Na1 shares edges with 6 Na, 4 Ca and 2 U, and corners with 6 U. Through its 6 O, Na2 shares edges with 6 Na, 2 Ca and 4 U, and corners with 6 Ca. Through its 6 O, Ca shares edges with 6 Na, 2 Ca and 4 U, and corners with 6 Na. Through its 6 O, U shares edges with 6 Na, 4 Ca and 2 U, and corners with 6 Na.", "The magnetic order is undecided, since the lowest states are too close to rank with confidence.", "Occupations of the f shells' natural orbitals, out of 1 for each spin, with U = 1 eV on uranium: U, majority 0.99, 0.97, 0.20, 0.11, 0.10, 0.06, 0.04 and minority 0.13, 0.09, 0.08, 0.05, 0.04, 0.03, 0.00. These 5f orbitals are found without spin–orbit coupling, which would mix them, so the real states are combinations of them.", "The electrons with a U may settle in several states, and this is the lowest that a search found in this cell.", "The band gap is indirect, from Γ to the zone-boundary point k = (0.5, 0.5, 0). Both edges of the gap belong to the majority spin. The least direct gap within one spin lies at a point near k = (0.21, 0, −0.19). Here k is in the reciprocal axes of the conventional cell."]}, "run_times": {"relaxation_and_ground_state": ["The learned potential PET-OMat, first guess at the structure, which DFT may not use (8 atoms): 12 s on 4 vCPUs (AMD EPYC).", "r²SCAN+U single point, 16 runs: from 11 s (8 atoms, 80 k-points, light settings) to 54 s (16 atoms, 40 k-points, spin-polarised, light settings) on 4 vCPUs (Intel Xeon), summing to 8.6 min.", "r²SCAN+U single point, 4 runs (spin-polarised): from 10 s (32 atoms, 20 k-points, light settings) to 46 s (8 atoms, 360 k-points) on 16 vCPUs, summing to 1.9 min.", "r²SCAN+U search for the lowest filling of the orbitals, 2 runs (8 atoms, spin-polarised, light settings): 21 s (24 k-points) and 62 s (30 k-points) on 4 vCPUs (Intel Xeon).", "r²SCAN+U relaxation (8 atoms, 80 k-points, spin-polarised, 7 steps): 61 s on 16 vCPUs (Intel Xeon).", "r²SCAN+U single point with band energies, 3 runs (8 atoms, 360 k-points, spin-polarised): from 13 s (bands at 162 k-points) to 43 s (bands at 54 k-points) on 16 vCPUs, summing to 87 s.", "r²SCAN+U single point with band energies (8 atoms, 54 k-points, bands at 18 k-points, spin-polarised): 47 s on 4 vCPUs (Intel Xeon).", "r²SCAN+U+SOC single point with band energies (8 atoms, 54 k-points, bands at 18 k-points): 3.6 min on 4 vCPUs (Intel Xeon).", "r²SCAN+U+SOC single point with band energies (8 atoms, 54 k-points, with a search for the band edges over many further k-points): 91 s on 16 vCPUs (Intel Xeon).", "Together these used 2.6 vCPU-hours."]}}